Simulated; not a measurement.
{"material": "amorphous SiO₂/largely crystalline HfO₂ with an oxide layer of 50% B and 50% Lu", "family": "dipole layers between amorphous silica and largely crystalline hafnia", "design": {"dopant": "B", "codopant": "Lu", "share": 50}, "added_cations_1e14_per_cm2": {"B": 3.63, "Lu": 3.63}, "method": "Learned potentials made this structure. NEP89 quenched the two films, and PET-MAD relaxed them, and then, with every mass set to 25 u, melted the middle of the stack at 5000 K, held it at 3200 K for 4.5 ps, cooled it to 1400 K in 9 ps and then to 100 K, and relaxed it. r²SCAN at 500 eV (PAW, Γ point, dipole correction) then relaxed it for up to 12 steps, towards 0.12 eV/Å. Atoms tagged 0 stayed where the potentials put them, and those tagged 2 moved as one body. The undoped stacks' and crystalline oxides' values were calculated beforehand in the DFT code, with the same PAW files. A threshold shift is the vacuum step of a blank, which is the same stack with a layer of HfO₂, less this stack's.", "check_against_measurements": "This method missed its check: for six elements, differences between mean shifts were 0.32 V off, where 0.25 was allowed and predicting no change gives 0.44. That supports a large change's direction, and not its size. The other quantities are unchecked. No measured shift was compared for B. No measured shift was compared for Lu.", "limits": "There is no silicon channel, gate metal or fixed charge, and the layer was put at the interface by hand. The potentials have no explicit long-range electrostatics. PET-MAD's energies favour large dipoles more than r²SCAN's do, so it probably exaggerates differences between layers. The slab's free faces can set its gap. The melt's height is fixed by an assumed volume for each oxide, which the added thickness mostly repeats.", "note": "This is one small glass. Its step scatters from glass to glass by 0.6 to 1.2 V, depending on the layer, so only the mean of many is a prediction. A state's shares are as the DFT code divides it among the atoms, and another division would give other shares.", "zero_of_the_shifts": "The blank only adds HfO₂ to HfO₂, which should shift nothing, yet its vacuum step lies 0.26 ± 0.05 V from that of the stack with no layer, for an unknown cause. So the zero of these shifts is unsure by about that much, and those from the blank were mostly more negative than the measured ones. This layer's mean shift is negative from the blank and positive from the stack with no layer, so the calculation doesn't show which way it moves a threshold.", "threshold_shift_of_all_cells_V": {"mean": -0.141, "standard_error": 0.079, "cells": 125, "mean_from_the_stack_with_no_layer": 0.133}, "r2SCAN": {"vacuum_step_hafnia_less_silica_eV": -1.253, "slab_gap_eV": 4.193, "highest_filled_state_shares": {"O": 0.9, "Si": 0.0, "Hf": 0.02, "B": 0.02, "Lu": 0.05}, "lowest_empty_state_shares": {"O": 0.39, "Si": 0.0, "Hf": 0.61, "B": 0.0, "Lu": 0.0}, "threshold_shift_V": -0.391, "largest_force_left_eV_per_angstrom": 0.192, "dopants": {"B": {"effective_coordination_number": 2.96, "oxygen_bond_angstrom": 1.368, "share_of_its_oxygens_on_Si": 0.45, "share_of_its_oxygens_on_Hf": 0.27}, "Lu": {"effective_coordination_number": 4.78, "oxygen_bond_angstrom": 2.183, "share_of_its_oxygens_on_Si": 0.33, "share_of_its_oxygens_on_Hf": 0.67}}, "Si_O_Si_bridges": 42, "oxygens_on_one_Si": 12, "O_O_bonds": 0}, "structure_from_the_learned_potentials": {"cell_angstrom": [10.5, 10.5, 29.0], "elements": "O O O O O O Si Si Si O O O Si O Si Si Si Si O O O O O Si O O O Si O O Si O O O Si O O O Si O O Si O O O O O Si Si O Si O O O O O Si O O Si O Si O Si Si Si O O Si O O O O Hf Hf O Hf Hf O O Hf O O O Hf O O O O O O O Hf O Hf O O O O O Hf Hf O O O Hf Hf Hf O Hf O Hf O O O Hf O Hf O O O O O Hf O O O O O Hf O O Hf O Hf O O O Hf O O Hf Hf O B O B B O Lu O B Lu Lu O O O Lu O O O O O O", "tags": "11001100000011010001100001110101101101101100000100001011100001010101011112222112122221212122212121222122211211112112121221211112221211111111221211111111111111111111", "positions_angstrom": [[9.722, 5.979, 13.074], [3.334, 5.128, 10.715], [2.245, 6.961, 6.149], [9.739, 0.756, 5.362], [1.92, 0.818, 13.855], [6.303, 10.119, 10.601], [4.377, 3.445, 6.93], [8.325, 4.834, 6.711], [2.793, 5.748, 7.077], [3.972, 4.904, 6.298], [1.731, 2.239, 9.001], [9.006, 8.667, 5.69], [2.827, 10.052, 14.424], [3.522, 6.662, 13.224], [6.05, 4.673, 8.939], [7.463, 0.374, 11.451], [5.438, 9.182, 6.767], [8.047, 7.608, 6.487], [8.058, 1.578, 7.133], [3.242, 4.33, 13.316], [3.607, 7.698, 10.828], [2.16, 9.079, 7.9], [0.265, 2.458, 6.939], [9.608, 6.411, 8.722], [4.755, 3.789, 8.491], [6.999, 3.894, 9.996], [1.262, 7.138, 11.824], [10.436, 10.42, 11.149], [3.973, 8.956, 6.091], [3.162, 2.577, 11.298], [6.451, 1.424, 7.011], [6.781, 1.801, 11.665], [10.362, 4.4, 14.992], [10.213, 9.863, 7.57], [0.129, 5.982, 11.635], [0.622, 4.457, 11.629], [1.187, 9.284, 5.492], [5.531, 6.062, 9.613], [3.736, 3.984, 11.795], [9.506, 5.06, 7.823], [9.624, 6.217, 10.348], [10.181, 5.998, 14.656], [5.422, 9.258, 8.41], [1.712, 4.614, 7.549], [3.032, 2.526, 6.817], [6.487, 8.022, 6.36], [5.645, 2.652, 6.299], [3.95, 6.393, 9.892], [9.346, 2.083, 6.273], [3.34, 6.514, 8.39], [2.411, 8.58, 6.364], [6.914, 4.845, 7.558], [7.796, 10.098, 12.863], [8.411, 7.38, 8.096], [0.398, 9.345, 10.047], [1.195, 0.951, 11.127], [2.487, 1.538, 10.274], [0.404, 7.352, 8.493], [8.251, 6.157, 5.774], [1.647, 2.975, 7.571], [6.047, 0.08, 6.207], [2.755, 7.665, 12.252], [5.942, 1.275, 8.544], [6.813, 3.416, 11.552], [10.173, 9.781, 5.948], [5.272, 0.052, 9.404], [8.738, 3.546, 5.789], [3.729, 0.507, 9.844], [0.667, 8.96, 8.513], [5.346, 3.953, 11.963], [2.78, 9.054, 13.113], [1.908, 9.58, 15.749], [0.442, 6.966, 17.782], [2.022, 4.469, 22.105], [9.019, 4.463, 22.111], [0.27, 0.327, 21.814], [0.275, 7.052, 23.207], [7.381, 7.502, 19.677], [5.801, 9.425, 19.929], [7.273, 5.578, 21.826], [10.344, 2.944, 16.486], [7.273, 0.329, 21.82], [5.524, 5.909, 23.638], [0.254, 3.049, 21.622], [3.771, 1.799, 23.206], [6.041, 6.487, 16.482], [2.02, 0.659, 23.624], [4.639, 5.498, 14.891], [5.519, 3.097, 23.591], [1.965, 9.659, 19.83], [2.03, 8.352, 23.57], [3.789, 8.301, 21.618], [0.266, 1.801, 23.206], [9.316, 6.784, 19.744], [3.78, 7.054, 23.206], [1.858, 4.072, 19.982], [9.026, 8.35, 23.584], [8.644, 3.615, 17.336], [2.026, 5.912, 23.63], [2.013, 3.099, 23.572], [5.525, 9.714, 22.102], [0.238, 8.293, 19.472], [9.022, 0.654, 23.631], [3.774, 0.329, 21.812], [5.53, 8.351, 23.581], [7.263, 3.365, 19.169], [7.304, 0.194, 19.217], [5.525, 4.463, 22.114], [1.984, 7.099, 19.887], [4.146, 2.917, 19.376], [3.509, 4.38, 18.125], [5.236, 5.515, 18.036], [5.516, 0.654, 23.629], [0.451, 1.752, 18.165], [3.53, 6.846, 17.882], [7.269, 1.8, 23.213], [5.765, 3.46, 17.743], [9.021, 9.713, 22.104], [8.005, 3.845, 12.507], [9.028, 5.907, 23.635], [3.779, 3.05, 21.625], [3.702, 9.606, 17.839], [3.777, 5.576, 21.821], [1.87, 0.187, 17.696], [5.879, 1.656, 19.429], [5.522, 4.311, 20.05], [0.426, 4.42, 17.834], [9.012, 3.097, 23.589], [7.267, 3.047, 21.628], [2.023, 9.718, 22.098], [8.806, 9.401, 19.962], [0.271, 5.575, 21.82], [3.768, 8.285, 19.37], [3.323, 1.58, 18.186], [0.055, 3.041, 19.586], [9.069, 4.271, 19.957], [8.968, 0.565, 10.776], [8.081, 7.805, 17.798], [1.995, 5.669, 18.514], [5.409, 6.976, 19.516], [0.269, 8.3, 21.621], [7.277, 7.054, 23.213], [9.124, 5.797, 17.845], [7.279, 8.298, 21.623], [9.005, 9.684, 13.402], [9.033, 9.183, 14.688], [5.512, 6.549, 15.191], [1.144, 1.443, 14.75], [5.961, 7.574, 14.469], [9.925, 3.515, 13.013], [9.071, 6.534, 15.774], [3.784, 5.493, 13.828], [7.304, 8.38, 15.891], [4.906, 0.627, 16.958], [0.223, 9.543, 17.852], [7.288, 5.522, 18.68], [0.989, 6.861, 14.863], [0.178, 8.395, 16.018], [1.55, 1.686, 16.046], [10.17, 9.767, 12.64], [6.835, 10.269, 17.282], [10.358, 1.92, 14.504], [4.224, 0.035, 15.065], [8.57, 1.768, 19.409]]}, "structure_after_r2SCAN": {"cell_angstrom": [10.5, 10.5, 29.0], "elements": "O O O O O O Si Si Si O O O Si O Si Si Si Si O O O O O Si O O O Si O O Si O O O Si O O O Si O O Si O O O O O Si Si O Si O O O O O Si O O Si O Si O Si Si Si O O Si O O O O Hf Hf O Hf Hf O O Hf O O O Hf O O O O O O O Hf O Hf O O O O O Hf Hf O O O Hf Hf Hf O Hf O Hf O O O Hf O Hf O O O O O Hf O O O O O Hf O O Hf O Hf O O O Hf O O Hf Hf O B O B B O Lu O B Lu Lu O O O Lu O O O O O O", "tags": "11001100000011010001100001110101101101101100000100001011100001010101011112222112122221212122212121222122211211112112121221211112221211111111221211111111111111111111", "positions_angstrom": [[9.698, 6.292, 12.905], [3.436, 5.123, 10.696], [2.245, 6.961, 6.149], [9.739, 0.756, 5.362], [2.064, 0.885, 13.536], [6.299, 10.14, 10.58], [4.377, 3.445, 6.93], [8.325, 4.834, 6.711], [2.793, 5.748, 7.077], [3.972, 4.904, 6.298], [1.731, 2.239, 9.001], [9.006, 8.667, 5.69], [2.953, 10.124, 14.14], [3.346, 6.654, 13.106], [6.05, 4.673, 8.939], [7.416, 0.424, 11.442], [5.438, 9.182, 6.767], [8.047, 7.608, 6.487], [8.058, 1.578, 7.133], [3.284, 4.316, 13.304], [3.7, 7.717, 10.727], [2.16, 9.079, 7.9], [0.265, 2.458, 6.939], [9.608, 6.411, 8.722], [4.755, 3.789, 8.491], [6.984, 3.848, 9.96], [1.273, 7.258, 11.595], [10.407, 10.496, 11.103], [3.973, 8.956, 6.091], [3.218, 2.602, 11.281], [6.451, 1.424, 7.011], [6.698, 1.818, 11.711], [10.305, 4.159, 14.418], [10.213, 9.863, 7.57], [0.121, 6.094, 11.568], [0.694, 4.597, 11.578], [1.187, 9.284, 5.492], [5.587, 6.082, 9.577], [3.825, 4.0, 11.798], [9.506, 5.06, 7.823], [9.57, 6.224, 10.313], [10.165, 5.789, 14.375], [5.422, 9.258, 8.41], [1.712, 4.614, 7.549], [3.032, 2.526, 6.817], [6.487, 8.022, 6.36], [5.645, 2.652, 6.299], [4.011, 6.389, 9.854], [9.346, 2.083, 6.273], [3.34, 6.514, 8.39], [2.411, 8.58, 6.364], [6.914, 4.845, 7.558], [7.768, 10.116, 12.819], [8.411, 7.38, 8.096], [0.432, 9.466, 10.009], [1.082, 1.144, 11.124], [2.498, 1.579, 10.278], [0.404, 7.352, 8.493], [8.251, 6.157, 5.774], [1.647, 2.975, 7.571], [6.047, 0.08, 6.207], [2.767, 7.71, 12.076], [5.942, 1.275, 8.544], [6.869, 3.423, 11.529], [10.173, 9.781, 5.948], [5.252, 0.054, 9.393], [8.738, 3.546, 5.789], [3.703, 0.511, 9.847], [0.667, 8.96, 8.513], [5.436, 4.012, 12.009], [2.885, 9.132, 12.838], [1.951, 9.586, 15.357], [0.264, 6.955, 17.393], [1.901, 4.514, 21.58], [8.898, 4.508, 21.586], [0.149, 0.372, 21.289], [0.154, 7.097, 22.682], [7.189, 7.567, 19.118], [5.736, 9.421, 19.402], [7.152, 5.623, 21.302], [10.227, 2.836, 16.035], [7.152, 0.374, 21.295], [5.403, 5.953, 23.113], [0.133, 3.094, 21.098], [3.65, 1.844, 22.681], [5.88, 6.991, 16.168], [1.899, 0.704, 23.098], [4.576, 5.696, 14.815], [5.398, 3.142, 23.066], [1.852, 9.692, 19.338], [1.909, 8.397, 23.045], [3.668, 8.346, 21.093], [0.145, 1.845, 22.68], [9.095, 6.851, 19.278], [3.659, 7.099, 22.681], [1.817, 4.058, 19.46], [8.904, 8.394, 23.058], [8.548, 3.501, 16.896], [1.905, 5.957, 23.104], [1.892, 3.144, 23.048], [5.404, 9.759, 21.577], [0.068, 8.319, 18.987], [8.9, 0.699, 23.106], [3.653, 0.374, 21.287], [5.409, 8.395, 23.056], [7.082, 3.382, 18.606], [7.207, 0.257, 18.754], [5.404, 4.508, 21.589], [1.866, 7.116, 19.398], [3.832, 3.107, 18.965], [3.381, 4.462, 17.556], [5.093, 5.579, 17.388], [5.395, 0.699, 23.104], [0.278, 1.675, 17.704], [3.342, 6.944, 17.321], [7.148, 1.845, 22.688], [5.63, 3.43, 17.087], [8.9, 9.758, 21.579], [8.219, 3.764, 12.293], [8.907, 5.952, 23.11], [3.658, 3.095, 21.1], [3.718, 9.768, 17.454], [3.656, 5.621, 21.296], [1.862, 0.176, 17.306], [5.76, 1.704, 18.887], [5.384, 4.341, 19.485], [0.315, 4.374, 17.352], [8.891, 3.142, 23.064], [7.146, 3.092, 21.103], [1.902, 9.763, 21.573], [8.75, 9.513, 19.483], [0.15, 5.62, 21.296], [3.666, 8.326, 18.838], [3.146, 1.683, 17.866], [-0.146, 3.002, 19.07], [8.932, 4.336, 19.4], [8.945, 0.709, 10.801], [7.908, 8.075, 17.339], [1.865, 5.736, 17.988], [5.232, 6.957, 18.96], [0.148, 8.345, 21.096], [7.156, 7.099, 22.688], [9.037, 5.706, 17.459], [7.158, 8.343, 21.098], [8.988, 9.659, 13.289], [9.013, 9.118, 14.531], [5.383, 6.87, 14.875], [1.211, 1.4, 14.436], [5.787, 7.78, 14.012], [10.131, 3.11, 12.47], [9.046, 6.247, 15.478], [3.685, 5.547, 13.77], [7.042, 8.778, 15.531], [4.902, 1.152, 16.612], [0.205, 9.51, 17.344], [7.113, 5.54, 18.039], [1.037, 6.51, 14.773], [0.241, 8.281, 15.6], [1.605, 1.754, 15.694], [10.146, 9.747, 12.528], [6.755, 10.593, 16.802], [10.368, 1.669, 14.172], [4.326, 0.156, 14.777], [8.458, 1.84, 19.008]]}, "run_times": ["melt and quench of 2 cells with the learned potential PET-MAD, 64 runs (164 atoms): 3,859 to 5,714 s each on 4 vCPUs (AMD EPYC, Intel Xeon).", "r²SCAN relaxation, 127 runs (164 atoms): 118 to 786 s each on 16 vCPUs (AMD EPYC, Intel Xeon).", "HSE06 single point, 4 runs (164 atoms): 453 to 815 s each on 16 vCPUs (AMD EPYC, Intel Xeon)."]}